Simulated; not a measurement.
{"formula": "IrPdSi2", "space_group": "Pmc2_1", "property": "orbital make-up of the electronic states", "method": {"name": "r²SCAN, with Löwdin's projections of the states", "program": "our DFT code", "known_error": "In our tests on 61 crystals, our DFT code and VASP agreed within 0.05 eV on a centre and 1 point on a share nine times in ten, but another choice of orbitals often changes a share by 10 to 60% of itself, and typically moves a centre by 0.1 eV, or by 0.3 for an early metal's d and 0.7 for a metal's p."}, "notes": ["Our DFT code projects the states on free atoms' orbitals, made orthogonal by Löwdin's method, and our own script averages over energy, so counts and shares are approximate.", "A shell's centre is the mean energy of the middle 80% of its filled states, over all its element's atoms, and its marks are the means around their 10% and 90% points. Its count includes its share of the bonds, so a formally empty shell has one too.", "Energies are from the Fermi level, and states are counted down to −12 eV, or −17 for Si 3p. A shell may have gaps between its marks, so its centre is a mean and needn't be a level. Weight in a distant band can pull a mark far out, and the centre too.", "Densities of states are of both spins, and are converged to about 5%, except beside narrow peaks and in dips. Those at the Fermi level are averaged over about 0.1 eV, so beside a steep edge they take in its tail.", "The rest of the states lies in shells that aren't named, such as most elements' outer s, or in no orbital, as between the atoms. Most metals' empty p shells aren't projected on, so their neighbours' counts and shares take in part of that weight.", "These states are calculated without spin–orbit coupling, which would split Ir 5d."], "values": {"filled_shells": {"Ir 5d": {"electrons_per_atom": 8.1, "centre_eV": -3.85, "lower_mark_eV": -7.0, "upper_mark_eV": -1.5}, "Pd 4d": {"electrons_per_atom": 9.2, "centre_eV": -4.47, "lower_mark_eV": -6.6, "upper_mark_eV": -2.5}, "Si 3p": {"electrons_per_atom": 2.7, "centre_eV": -4.59, "lower_mark_eV": -8.4, "upper_mark_eV": -1.2}}, "states_at_the_fermi_level_per_eV_per_atom": 0.2, "mean_states_per_eV_per_atom_in_ranges_from_the_fermi_level": {"−1.5 to 0 eV": 0.35, "−0.3 to 0 eV": 0.17, "0 to 0.3 eV": 0.23, "0 to 1.5 eV": 0.24}, "shares_at_the_fermi_level_percent": {"Si 3p": 39, "Ir 5d": 29, "Pd 4d": 17, "the rest": 15}, "states_at_the_fermi_level_per_eV_per_atom_of_its_element": {"Ir 5d": 0.23, "Pd 4d": 0.14, "Si 3p": 0.16}}, "structure": {"cell": {"a": 3.476, "b": 6.106, "c": 5.468}, "sites": [["Ir", "2a", 0, 0.0511, 0], ["Pd", "2b", 0.5, 0.4475, -0.0009], ["Si", "2a", 0, 0.3164, 0.3233], ["Si", "2b", 0.5, 0.1648, 0.6825]], "relaxed_in": "r²SCAN", "starting_structure": "a calculated one from the Open Quantum Materials Database"}, "ground_state": {"method": "r²SCAN", "program": "our DFT code", "energy_above_hull_meV_per_atom": 21, "magnetic_order": "none"}, "notes_on_the_results": {"notes": ["Within 1.5 eV of the Fermi level the density of states, per eV and atom and averaged over about 0.1 eV, is highest (0.67) at the lower end of that range. Within 1.5 eV of the Fermi level it is lowest (0.16) at −0.25 eV."]}, "run_times": {"this_property": ["Our DFT code, r²SCAN single point with density of states (8 atoms, 420 k-points, 2,508-point k-mesh for the density of states): 28 s on 16 vCPUs (AMD EPYC)."]}}